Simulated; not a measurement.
{"formula": "MnTa2F12", "space_group": "P-1", "property": "orbital make-up of the electronic states", "method": {"name": "r²SCAN+U+rVV10 (U = 1.7 eV on Mn), with Löwdin's projections of the states", "program": "our DFT code", "known_error": "In our tests on eleven compounds of Cr to Ni, VASP's U, which acts on other orbitals than our DFT code's, gave the d states 1 to 9 points more of the valence edge, in one made the lowest empty state another band's, and moved the d states' centre up by up to 0.4 eV and the anion's p down by up to 0.6 in the five where those were compared, while another choice of orbitals often changes a share by 10 to 60% of itself."}, "notes": ["Our DFT code projects the states on free atoms' orbitals, made orthogonal by Löwdin's method, and our own script averages over energy, so counts and shares are approximate.", "A shell's centre is the mean energy of the middle 80% of its filled states, over all its element's atoms, and its marks are the means around their 10% and 90% points. Its count includes its share of the bonds, so a formally empty shell has one too.", "What a shell has below the lowest energy that is counted, as in the 2s bands of N, O and F, is left out, so its count can be short.", "Energies are from the valence-band top, and states are counted down to −12 eV. A shell may have gaps between its marks, so its centre is a mean and needn't be a level. Weight in a distant band can pull a mark far out, and the centre too.", "The U lowers the filled states of the shell that it acts on and raises the empty ones, so these figures depend on its size.", "The shares of the highest filled and the lowest empty state are means over any states that are degenerate with them. Those within 0.3 eV can differ, since a flatter band nearby can outweigh that state.", "The rest of the states lies in shells that aren't named, such as most elements' outer s, or in no orbital, as between the atoms. Most metals' empty p shells aren't projected on, so their neighbours' counts and shares take in part of that weight.", "These states are calculated without spin–orbit coupling, which would split Ta 5d.", "The remaining notes are on the crystal's structure and ground state.", "In our tests on five chlorides and bromides, the gap in r²SCAN with a U was up to 1.5 eV too narrow. We have tested no fluoride, whose gap may be several eV too narrow.", "With spin–orbit coupling a gap in r²SCAN+U+rVV10 is usually too narrow, so it needn't be nearer the real one than the gap without.", "r²SCAN+U+rVV10 can choose the wrong magnetic order, or give one to a crystal that really has none."], "caution": "The crystal's structure or ground state is in some doubt; see the notes after the results.", "structure": {"cell": {"a": 4.993, "b": 5.465, "c": 8.732, "alpha": 74.54, "beta": 90.04, "gamma": 63.54}, "sites": [["Mn", "1a", 0, 0, 0], ["Ta", "2i", 0.2586, 0.5183, 0.7255], ["F", "2i", 0.0293, 0.2617, 0.4534], ["F", "2i", 0.0031, 0.7339, 0.8635], ["F", "2i", 0.0648, 0.2718, 0.7965], ["F", "2i", 0.466, 0.7351, 0.0704], ["F", "2i", 0.4478, 0.7472, 0.7086], ["F", "2i", 0.4662, 0.7323, 0.3723]], "relaxed_in": "r²SCAN+U+rVV10 (U = 1.7 eV on Mn)", "starting_structure": "a guess, made by putting other elements into another crystal's structure, and relaxing or resizing it with learned potentials"}, "values": {"filled_shells": {"Mn 3d": {"electrons_per_atom": 5.1, "centre_eV": -1.37, "lower_mark_eV": -4.9, "upper_mark_eV": 0.0}, "Ta 5d": {"electrons_per_atom": 2.0, "centre_eV": -5.55, "lower_mark_eV": -6.4, "upper_mark_eV": -4.3}, "F 2p": {"electrons_per_atom": 5.5, "centre_eV": -4.13, "lower_mark_eV": -6.0, "upper_mark_eV": -3.0}}, "shares_within_0.3_eV_of_the_valence_band_top_percent": {"Mn 3d": 74, "F 2p": 22, "Ta 5d": 1, "the rest": 3}, "shares_within_0.3_eV_of_the_conduction_band_bottom_percent": {"Ta 5d": 73, "F 2p": 22, "Mn 3d": 1, "the rest": 5}, "shares_of_the_highest_filled_state_percent": {"Mn 3d": 72, "F 2p": 24, "Ta 5d": 1, "the rest": 3}, "shares_of_the_lowest_empty_state_percent": {"Ta 5d": 70, "F 2p": 18, "Mn 3d": 6, "the rest": 6}, "other_spins_edge_below_the_valence_band_top_eV": 2.81, "other_spins_edge_above_the_conduction_band_bottom_eV": 0.04, "top_and_bottom_have_opposite_spins": true}, "ground_state": {"method": "r²SCAN+U+rVV10", "program": "our DFT code", "energy_above_hull_meV_per_atom": 0, "magnetic_order": "ferromagnetic", "kind_of_order_is_decided_in_this_method": false}, "notes_on_the_results": {"notes": ["The remaining notes are on the crystal's structure and ground state.", "The magnetic order is undecided, since the lowest states are too close to rank with confidence."]}, "run_times": {"this_property": ["Our DFT code, r²SCAN+U+rVV10 single point with density of states (15 atoms, 108 k-points, 1,092-point k-mesh for the density of states, spin-polarised): 1.9 min on 16 vCPUs (AMD EPYC)."]}}